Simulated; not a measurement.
{"material": "amorphous Ge₂₅As₁₄Te₃₃Se₂₈", "nominal_atomic_percent": {"As": 14.0, "Ge": 25.0, "Se": 28.0, "Te": 33.0}, "how_its_cells_were_made": "A learned potential (a NEP) cooled 6 melts of about 100 atoms (starting temperature 1200 K) at 0.7 K/ps, under 0.3 GPa, and another, PET-MAD, annealed them. VASP, in r²SCAN+rVV10 without spin, then relaxed each glass's atoms and volume at 0 K. The melts were cooled under a load, which was chosen to bring six trial glasses near their measured densities. So fast a quench leaves more disorder than a real glass has, and the composition may really crystallise or unmix.", "cell": "Number 6 of 6. One cell's values scatter about the glass's.", "atoms_in_the_cell": {"As": 14, "Ge": 25, "Se": 28, "Te": 33}, "structure": {"method": "A learned potential's quench, last relaxed in r²SCAN+rVV10 by our DFT code.", "cubic_cell_side_angstrom": 14.841, "positions_angstrom": {"As": [[12.88, 4.67, 8.1], [2.14, 0.87, 7.19], [8.31, 11.96, 0.65], [14.72, 9.9, 2.92], [6.01, 13.81, 11.08], [2.58, 11.29, 14.47], [5.31, 12.54, 1.81], [3.02, 13.23, 1.04], [10.4, 14.74, 14.72], [11.6, 3.34, 9.76], [3.18, 13.75, 8.38], [6.64, 14.66, 3.97], [10.63, 1.18, 12.6], [6.76, 13.92, 0.37]], "Ge": [[0.65, 2.25, 2.52], [0.13, 3.53, 11.13], [6.82, 4.2, 10.89], [9.53, 13.56, 5.24], [2.02, 7.58, 0.88], [14.43, 5.54, 9.79], [14.04, 9.6, 0.48], [11.1, 6.0, 1.74], [3.4, 3.51, 5.0], [7.43, 6.87, 2.06], [3.22, 7.9, 12.24], [12.29, 8.19, 9.56], [4.87, 5.41, 4.42], [8.0, 7.57, 5.57], [4.99, 7.83, 8.26], [1.41, 8.86, 9.21], [1.99, 0.01, 4.84], [8.68, 5.21, 14.09], [4.38, 11.0, 10.31], [1.55, 6.33, 4.26], [13.77, 1.88, 14.2], [3.7, 4.22, 11.44], [7.92, 0.58, 10.98], [12.45, 13.9, 6.1], [11.31, 11.66, 13.34]], "Se": [[1.18, 4.27, 5.45], [8.19, 1.73, 13.04], [1.51, 9.43, 11.55], [8.97, 12.09, 13.14], [5.51, 3.38, 12.73], [13.39, 7.03, 11.31], [12.36, 13.33, 14.75], [8.32, 0.78, 5.43], [4.04, 7.95, 14.49], [1.02, 1.34, 0.23], [3.57, 7.31, 5.06], [14.77, 0.13, 3.72], [11.52, 13.56, 3.92], [4.6, 0.38, 9.7], [0.16, 11.57, 14.36], [0.05, 7.56, 14.46], [7.54, 0.73, 1.92], [11.13, 5.76, 14.25], [2.16, 5.75, 12.36], [10.56, 13.07, 7.32], [13.71, 3.97, 13.08], [2.14, 9.5, 2.31], [2.21, 2.41, 10.99], [6.97, 8.56, 3.69], [4.95, 5.04, 9.6], [10.1, 14.53, 10.75], [6.2, 10.74, 0.44], [1.8, 5.49, 2.04]], "Te": [[4.41, 2.23, 6.95], [3.2, 13.52, 13.3], [13.64, 1.54, 9.95], [14.64, 13.25, 7.13], [11.65, 9.29, 14.28], [10.63, 7.66, 5.23], [1.64, 6.39, 8.45], [11.72, 1.89, 1.02], [5.3, 5.39, 1.89], [8.77, 5.73, 11.42], [3.31, 1.66, 3.13], [7.54, 2.39, 9.1], [13.11, 4.6, 2.76], [12.43, 11.64, 10.99], [3.3, 10.12, 7.88], [12.83, 1.75, 6.23], [2.98, 12.48, 4.64], [10.84, 8.49, 2.62], [7.82, 7.76, 14.55], [13.97, 9.72, 8.26], [8.98, 4.83, 2.71], [10.35, 2.19, 7.77], [10.91, 6.35, 8.31], [4.97, 12.88, 6.57], [14.42, 7.95, 4.67], [5.45, 8.5, 10.95], [7.64, 12.19, 4.11], [13.39, 14.82, 12.35], [6.78, 12.02, 9.34], [10.46, 9.87, 10.26], [11.32, 3.65, 4.7], [7.44, 8.94, 7.7], [6.9, 5.17, 6.0]]}}, "density": {"method": "The volume that VASP's r²SCAN+rVV10 gave after the learned potential's quench.", "known_error": "It was about 4% under the measured density in 32 chalcogenide glasses and films.", "g_per_cm3": 4.72}, "thermal_conductivity": {"method": "Calculated by the harmonic theory of Allen and Feldman, in r²SCAN+rVV10 without spin, by our plane-wave PAW DFT code. That relaxed the cell's atoms again at its volume, to 0.003 eV/Å, and found its force constants by perturbation theory, at 300 eV and Γ. They were interpolated to 4×4×4 wavevectors, with the long-ranged forces of the Born charges. A mode's diffusivity sums its couplings to the others by the heat flux, and we gave that sum's delta function a Gaussian's standard deviation of 0.35 meV, which is four spacings of the lower half of the modes. The modes have Bose–Einstein statistics, and the structure is frozen at every temperature. Anharmonicity, the long free paths of sound waves, any electrons' heat and a film's interfaces are left out.", "known_error": "It usually reads low, and it failed its check on changes. For about 35 chalcogenide glasses and films at room temperature, it gave a median of about 0.75 of the measured value, and 0.6 to 1.15 for eight in ten. Most bulk selenides read about 0.7, as did Ge₂Sb₂Te₅, the best-measured film, while one laboratory's films and two Te-rich glasses mostly read high. It followed the changes among bulk Ge–Ga–Se glasses, but among like tellurides it did worse than assuming none. Other temperatures are unchecked, and many such glasses soften or crystallise below 600 K.", "at_300_k_w_per_m_k": 0.12, "along_x_y_and_z_at_300_k_w_per_m_k": [0.134, 0.106, 0.12], "by_temperature_w_per_m_k": {"100 K": 0.111, "150 K": 0.116, "200 K": 0.118, "250 K": 0.119, "300 K": 0.12, "400 K": 0.121, "500 K": 0.121, "600 K": 0.121}}, "dielectric_response": {"method": "Perturbation theory in r²SCAN+rVV10 by our DFT code, on one shifted k-point, with the ions' part from the harmonic modes at Γ. One soft mode can dominate that part in a cell.", "known_error": "These weren't checked against measurements, and defect levels in a quenched cell's gap can inflate them. In 99 chalcogenide cells the electronic constant was a median 6% above that of a method in VASP, and the static one 9%. In this cell, the program warned that the k-points may be too few for this response.", "electronic_dielectric_constant": 9.95, "static_dielectric_constant": 16.0, "mean_born_charges_e": {"As": 0.83, "Ge": 2.18, "Se": -1.45, "Te": -0.77}}, "run_times": ["r²SCAN+rVV10 relaxation, perturbation theory with a field and Allen–Feldman sums in our DFT code (100 atoms): 2,468 s on 16 vCPUs (AMD EPYC)."]}